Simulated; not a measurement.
{"formula": "V4AuC2S", "space_group": "P-6m2", "property": "Bader charges", "method": {"name": "r²SCAN, with Bader's analysis of the density", "program": "our DFT code", "known_error": "In our tests on over 100 crystals, our DFT code's and VASP's mean charges of an element differed by 0.01 e in the median, and by about 0.3 e at most, in perchlorates, where our DFT code's match a calculation with all the electrons."}, "notes": ["A Bader charge is not an oxidation state: in a salt it's usually smaller, and in an alloy it also counts how the atoms share the space.", "Our own script averages the atoms' charges, and gives any maximum of the density on a bond between two like atoms of a non-metal or metalloid to those atoms.", "Electrons between the atoms, as in an electride, count as an atom's unless the density has a maximum there.", "The values leave out spin–orbit coupling."], "values": {"mean_charges_e": {"V": 1.41, "Au": -0.88, "C": -1.8, "S": -1.15}, "mean_basin_volumes_Å3": {"V": 8.6, "Au": 21.7, "C": 11.0, "S": 16.3}}, "structure": {"cell": {"a": 3.043, "c": 11.78}, "sites": [["V", "2g", 0, 0, 0.3611], ["V", "2h", "1/3", "2/3", 0.1862], ["Au", "1a", 0, 0, 0], ["C", "2i", "2/3", "1/3", 0.2678], ["S", "1d", "1/3", "2/3", 0.5]], "relaxed_in": "r²SCAN", "starting_structure": "a calculated one from the Open Quantum Materials Database"}, "ground_state": {"method": "r²SCAN", "program": "our DFT code", "energy_above_hull_meV_per_atom": 87, "magnetic_order": "none"}, "run_times": {"this_property": ["Our DFT code, r²SCAN single point with Bader charges (8 atoms, 1,280 k-points): 24 s on 4 vCPUs (AMD EPYC)."]}}